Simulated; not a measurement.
{"formula": "TlAgPuS3", "space_group": "Cmcm", "property": "magnetic ground state among collinear orders", "method": {"name": "r²SCAN", "program": "dft", "known_error": "On compounds of Ce, Yb and the actinides in our tests, it told rightly whether a magnet has a net moment or is an antiferromagnet in 29 of 41, and gave moments to 30 of 43 that have no magnetic order."}, "notes": ["The moments are spins alone, and a site's is that within a sphere whose radius is about 0.4 of its atom's shortest bond.", "A label such as S1 counts that element's sites, in the structure's order.", "The values with spin–orbit coupling rest on a further run, with no atom moved and the spins started along c. All the others leave it out. A small change in an actinide's spin doesn't show that the coupling matters little.", "A partly filled 5f shell has several states in r²SCAN, and a calculation can end in one that is up to 0.1 eV per atom above the lowest, with another gap and another ranking of the magnetic orders.", "The moments on plutonium are the spins alone, without the orbital moment, which opposes the spin and is usually as large or larger. The real moments on plutonium, and their order, may be quite different, or they may vanish. With five 5f electrons plutonium's real moment is about 1 μB at most, and with six it is zero, so a larger spin here doesn't mean a larger real moment.", "r²SCAN puts the filled 5f levels of plutonium too high and the empty ones too low, so the real gap may be much wider than r²SCAN's."], "caution": "Some of these results are doubtful; see the notes after them.", "values": {"magnetic_order": "ferromagnetic", "kind_of_order_is_decided_in_this_method": false, "net_moment_μB_per_formula_unit": 4.0, "magnetisation_T": 0.31, "site_moments_μB": {"Ag": -0.04, "Pu": 4.11, "S1": -0.1, "S2": -0.1}, "with_spin_orbit": {"sizes_of_spin_moments_μB": {"Pu": 3.9}, "net_spin_moment_μB_per_formula_unit": 3.86}, "without_it_on_the_same_k_points": {"sizes_of_spin_moments_μB": {"Pu": 4.11}, "net_spin_moment_μB_per_formula_unit": 4.0}, "list_of_orders": [{"order": "parallel spins", "energy_meV_per_magnetic_atom": 0}, {"order": "spins opposed in none of the Pu–Pu pairs at 4.10 Å, none at 5.29 Å and all at 7.19 Å", "energy_meV_per_magnetic_atom": 0.6}, {"order": "spins opposed in none of the Pu–Pu pairs at 4.10 Å, half at 5.29 Å and none at 7.19 Å", "energy_meV_per_magnetic_atom": 8.6}, {"order": "spins opposed in none of the Pu–Pu pairs at 4.10 Å, half at 5.29 Å and all at 7.19 Å", "energy_meV_per_magnetic_atom": 9.1}, {"order": "spins opposed in none of the Pu–Pu pairs at 4.10 Å, all at 5.29 Å and none at 7.19 Å", "energy_meV_per_magnetic_atom": 15.7}]}, "structure": {"cell": {"a": 4.103, "b": 13.778, "c": 10.589}, "sites": [["Tl", "4c", 0, 0.2727, 0.25], ["Ag", "4c", 0, 0.5657, 0.25], ["Pu", "4a", 0, 0, 0], ["S", "4c", 0, 0.9461, 0.25], ["S", "8f", 0, 0.3734, 0.5318]], "relaxed_in": "r²SCAN", "starting_structure": "a calculated one from the Open Quantum Materials Database"}, "ground_state": {"method": "r²SCAN", "program": "dft", "energy_above_hull_meV_per_atom": 0}, "notes_on_the_results": {"notes": ["By their coarse meshes of k-points, the list's energies can be several meV off.", "The magnetic order is undecided, since the lowest states are too close to rank with confidence. One of them has opposed spins and no net moment, and the values are for another. The pairs that S bridges at over 140° are Pu–S–Pu at 5.29 Å (149°).", "This is the lowest state found from nine collinear starts. The list's distances and energies, per Pu, are from rougher runs with fewer k-points, on the structure relaxed from parallel spins. With the full k-points, and relaxed only where that promised a gain, the best other state lies 0.8 meV per Pu higher. The gap depends on the order: in r²SCAN and on the same k-points, another state, with opposed spins and no net moment, has a gap that is 0.05 eV wider. The list leaves out further states, from +15.8 up."]}}